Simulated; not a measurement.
{"formula": "CuNbO3", "space_group": "Pnma", "property": "lattice thermal conductivity", "of": {"temperature_K": 300}, "method": {"name": "harmonic phonons by finite displacements in r²SCAN", "program": "Our DFT code for the forces and phonopy 4.13 for the interpolation, with our own scripts for the force constants and sums", "known_error": "In our tests of r²SCAN, 11 of 136 crystals with a measured structure had an imaginary mode, and in 7 crystals whose lowest mode was at 20i to 73i cm⁻¹, VASP's lay within 9 cm⁻¹ of it."}, "notes": ["The remaining notes are on the crystal's structure and ground state.", "r²SCAN binds monovalent Cu in oxides too weakly against divalent Cu and the metal, by about 0.1 eV for each Cu atom in our test against measurement. So it makes Cu₂O unstable against CuO and Cu, though the real one is stable.", "r²SCAN puts Cu's and Ag's filled d levels too high, so such a compound's gap is typically 0.8 to 1.5 eV too narrow, and can close."], "caution": "The crystal's structure or ground state is in some doubt; see the notes after the results.", "values": {"conductivity_W_per_m_K": null}, "structure": {"cell": {"a": 5.629, "b": 7.718, "c": 5.175}, "sites": [["Cu", "4c", 0.0742, 0.25, 0.4806], ["Nb", "4a", 0, 0, 0], ["O", "4c", 0.0211, 0.25, 0.1104], ["O", "8d", 0.2004, 0.0559, 0.6935]], "relaxed_in": "r²SCAN", "starting_structure": "a calculated one from the Open Quantum Materials Database"}, "ground_state": {"method": "r²SCAN", "program": "our DFT code", "energy_above_hull_meV_per_atom": 97, "magnetic_order": "none"}, "notes_on_the_results": {"notes": ["No conductivity was calculated, since the Boltzmann equation needs every phonon to be real.", "There are imaginary modes at 6 of the 8 wavevectors that were calculated. The lowest calculated mode is 100i cm⁻¹ at Γ. It has 58% of its kinetic energy on Nb, 26% on O and 16% on Cu. So the crystal would distort at 0 K, unless zero-point motion prevents it. Heat can make such a structure stable, which harmonic phonons can't show.", "The remaining notes are on the crystal's structure and ground state.", "Another structure of this formula, a measured one (COD 1530352) in space group C2/m, lies 65 meV per atom below the crystal."]}, "run_times": {"this_property": ["Our DFT code, r²SCAN single point, 81 runs: from 19 s (20 atoms, 256 k-points) to 3.4 min (40 atoms, 128 k-points) on 16 vCPUs, summing to 2.0 h.", "Our DFT code, r²SCAN DFPT permittivity and Born charges with their ground state (20 atoms, 180 k-points, further k-points of its own for the field's response): 88 s on 16 vCPUs (Intel Xeon).", "phonopy, phonon spectrum and thermal properties from given force constants (20 atoms): 5 s on 4 vCPUs (AMD EPYC).", "phonopy, phonon density of states from given force constants (20 atoms): 2 s on 4 vCPUs (AMD EPYC).", "Together these used 32 vCPU-hours."]}}